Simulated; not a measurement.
{"formula": "PdPaF6", "space_group": "P-1", "property": "relaxed structure and formation energy", "method": {"name": "r²SCAN+rVV10", "program": "dft", "known_error": "On compounds of Pa to Cm in our tests, with or without rVV10, it missed over 50 measured formation enthalpies by 0.07 to 0.08 eV per atom and 147 volumes by 2.2% on average. Its competing phases and elements may have used any of our builds. Put on one zero, their energies agreed within 0.13 meV per atom in nine of ten, but about one magnetic run in fifty ended in another state."}, "notes": ["DFT took every step of the relaxation. No distortion of lower symmetry was looked for, except any that an order of spins or orbitals brings, so the crystal may be unstable against one.", "The values with spin–orbit coupling rest on a further run, with no atom moved and the spins started along c. All the others leave it out. With Pa to Cm we haven't tested the coupling's effect on the formation energy against measurement, and it can differ much between functionals and between programs.", "The hull is built from a list of measured and predicted phases of these elements, in the same method. Most of those were relaxed by a learned potential and then loosely by DFT, which in a few left the potential's cell as it was.", "In our tests the cohesive energies of 22 transition metals missed by 0.4 eV per atom on average, and a compound carries its elements' errors in proportion.", "In our tests the cohesive energies of Th to Cm missed by up to 1 eV per atom.", "A label such as F1 counts that element's sites, in the structure's order.", "Our list of phases has no other structure of this formula, so none was compared.", "Few compounds of Pa have been made, so a missing competing phase is likelier than usual.", "Protactinium has no stable isotope, so this crystal is radioactive.", "Without a U, the gap in r²SCAN+rVV10 of a compound with moments on an open d shell can be several times too narrow.", "With spin–orbit coupling a gap in r²SCAN+rVV10 is usually too narrow, so it needn't be nearer the real one than the gap without.", "r²SCAN+rVV10 can choose the wrong magnetic order, or give one to a crystal that really has none."], "caution": "Some of these results are doubtful; see the notes after them.", "structure": {"cell": {"a": 3.967, "b": 5.216, "c": 6.789, "alpha": 89.11, "beta": 64.6, "gamma": 69.58}, "sites": [["Pd", "1a", 0, 0, 0], ["Pa", "1g", 0, 0.5, 0.5], ["F", "2i", 0.1145, 0.6953, 0.2153], ["F", "2i", 0.615, 0.256, 0.4996], ["F", "2i", 0.356, 0.1671, 0.2268]], "relaxed_in": "r²SCAN+rVV10", "before_relaxation": {"source": "a calculated one from the Open Quantum Materials Database", "space_group": "P-1", "cell": {"a": 4.847, "b": 5.237, "c": 5.777, "alpha": 88.48, "beta": 66.63, "gamma": 62.59}, "sites": [["Pd", "1a", 0, 0, 0], ["Pa", "1g", 0, 0.5, 0.5], ["F", "2i", 0.1437, 0.7936, 0.291], ["F", "2i", 0.2419, 0.4929, 0.7294], ["F", "2i", 0.4597, 0.1266, 0.2436]]}}, "values": {"formation_energy_eV_per_atom": -3.171, "energy_above_hull_meV_per_atom": 130, "cohesive_energy_eV_per_atom": 5.25, "band_gap_eV": 0.6, "gap_is_direct": false, "least_direct_gap_eV": 0.65, "density_g_per_cm3": 6.38, "volume_Å3_per_atom": 14.68, "magnetic_order": "ferromagnetic", "kind_of_order_is_decided_in_this_method": false, "net_moment_μB_per_formula_unit": 1.0, "formation_energy_with_spin_orbit_eV_per_atom": -3.183, "band_gap_with_spin_orbit_eV": 0.47, "dimensions_of_bonding": 3, "is_polar": false, "nearest_neighbours_Å": {"Pa–F": 2.12, "Pd–F": 2.18}, "neighbours": {"Pd": "6 F (2 at 2.18, 2 at 2.21 and 2 at 2.81 Å) [PdF₄ square; 2 more F at 3.15 Å]", "Pa": "8 F at 2.12 to 2.32 Å [PaF₈ cube]", "F1": "1 Pa at 2.12 Å and 1 Pd at 2.21 Å", "F2": "2 Pa at 2.30 and 2.32 Å (118° apart)", "F3": "1 Pa at 2.14 Å and 2 Pd at 2.18 and 2.81 Å"}, "shortest_distances_of_other_pairs_Å": {"Pd–Pa": 3.95, "Pd–Pd": 3.97, "Pa–Pa": 3.97}, "lowest_mixture_of_other_formulas": [{"formula": "PaF5", "space_group": "I-42d", "share_of_atoms": 0.75, "formation_energy_eV_per_atom": -4.044, "structure_is_from": "our own calculations"}, {"formula": "PdF2", "space_group": "Pa-3", "share_of_atoms": 0.188, "formation_energy_eV_per_atom": -1.429, "structure_is_from": "the Materials Project"}, {"formula": "Pd", "share_of_atoms": 0.062}], "energy_above_that_mixture_meV_per_atom": 130, "lower_form_from_a_second_start": {"space_group": "P-1", "cell": {"a": 3.999, "b": 5.102, "c": 6.538, "alpha": 81.31, "beta": 61.91, "gamma": 68.33}, "sites": [["Pd", "1a", 0, 0, 0], ["Pa", "1g", 0, 0.5, 0.5], ["F", "2i", -0.097, 0.9128, 0.3609], ["F", "2i", 0.3861, 0.4306, 0.6954], ["F", "2i", 0.357, 0.2557, 0.1841]]}}, "notes_on_the_results": {"notes": ["A second start reached a lower form with another magnetic state, so the kind of order isn't decided.", "The crystal's relaxation moved far from the starting structure.", "Through its 6 F, Pd shares edges with 2 Pd, and corners with 6 Pa. Through its 8 F, Pa shares edges with 2 Pa, and corners with 6 Pd.", "The crystal's strongest bonds, judged by their lengths, formed layers before its relaxation, and now form a three-dimensional network. A bond that joins them, Pa–F, has shortened from 3.39 to 2.32 Å.", "Started from a learned potential's guess instead, DFT relaxes the crystal into another form, with space group P-1 and 13.66 Å³ per atom, which is 7 meV per atom lower, and which the energy above the hull doesn't count. That form is antiferromagnetic, with moments of up to 0.79 μB within atomic spheres.", "Neighbours in that form: Pd has 4 F (2 at 2.20 and 2 at 2.21 Å) [PdF₄ square, angles 81 to 99°]. Pa has 8 F at 2.13 to 2.34 Å [PaF₈ cube]. F1 has 1 Pa at 2.14 Å and 1 Pd at 2.21 Å. F2 has 2 Pa at 2.31 and 2.34 Å (119° apart). F3 has 1 Pa at 2.13 Å and 1 Pd at 2.20 Å. The shortest Pd–Pa distance is 3.83 Å, Pd–Pd 4.00 Å and Pa–Pa 4.00 Å.", "The other values and the later notes are of the crystal, and not of that form.", "The formation energy is relative to fcc Pd (ferromagnetic in r²SCAN+rVV10, unlike the real metal; the moments lower that metal by about 10 meV per Pd atom), tetragonal Pa and F₂ molecules.", "The PdF₂ in the mixture lies 18 meV per atom below its usual form, which is in space group P4_2/mnm (COD 2310524).", "The magnetic order is undecided, since the lowest states are too close to rank with confidence.", "The band gap runs from the top of the valence bands at the zone-boundary point k = (0, 0.5, −0.5) in the minority spin to the bottom of the conduction bands at the zone-boundary point k = (0.5, 0.5, 0.5) in the other. The least direct gap within one spin lies at the zone-boundary point k = (0.5, 0.5, 0.5). Here k is in the reciprocal axes of the conventional cell.", "Spin–orbit coupling changes the gap by at most a third, and on average narrows the direct gaps by under a third of the least one, so the bands are taken not to be inverted by it."]}, "run_times": {"relaxation_and_ground_state": ["The learned potential PET-MAD, first guess at the structure, which DFT may not use (8 atoms): 11 s on 4 vCPUs (Intel Xeon).", "r²SCAN+rVV10 single point, 4 runs (8 atoms): from 9 s (192 k-points, light settings) to 20 s (90 k-points, spin-polarised) on 4 vCPUs (Intel Xeon), summing to 56 s.", "r²SCAN+rVV10 single point, 38 runs (spin-polarised): from 5 s (8 atoms, 280 k-points, light settings) to 56 s (16 atoms, 200 k-points) on 16 vCPUs, summing to 10 min.", "r²SCAN+rVV10 relaxation, 4 runs (8 atoms, spin-polarised): from 9 s (90 k-points, 2 steps) to 29 s (80 k-points, 13 steps) on 16 vCPUs (Intel Xeon), summing to 81 s.", "r²SCAN+rVV10 single point with band energies, 3 runs (8 atoms, spin-polarised): from 7 s (112 k-points, bands at 16 k-points) to 53 s (384 k-points, bands at 525 k-points) on 16 vCPUs (Intel Xeon), summing to 84 s.", "r²SCAN+rVV10+SOC single point with band energies, 2 runs (8 atoms, 112 k-points): 26 s (bands at 16 k-points) and 53 s (with a search for the band edges over many further k-points) on 16 vCPUs (Intel Xeon).", "Together these used 4.0 vCPU-hours."]}}